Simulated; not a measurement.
{"formula": "AgHg2GaS4", "space_group": "I-42m", "property": "refractive index and optical absorption", "method": {"name": "r²SCAN by independent particles, moved to HSE06's gap, without excitons, local fields, phonons or spin–orbit coupling", "program": "dft", "known_error": "In our tests on 54 crystals with direct gaps over 1.2 eV, it missed the refractive index measured below the gap by 3% on average, while Abbe numbers were about a quarter too high, and absorption near the edge was often only half the measured."}, "notes": ["The onsets share the error of HSE06's gap. In our tests on 80 compounds of Cu or Ag, HSE06 missed the measured gap by 0.35 eV on average, and was usually too narrow.", "The remaining notes are on the crystal's structure and ground state.", "r²SCAN puts Cu's and Ag's filled d levels too high, so such a compound's gap is typically 0.6 to 1.1 eV too narrow, and can close."], "caution": "Some of these results are doubtful; see the notes after them.", "values": {"refractive_index_at_long_wavelengths": 2.65, "electronic_permittivity": 7.04, "refractive_index_at_589_nm": 2.79, "refractive_index_at_589_nm_by_polarisation": {"across c": 2.81, "along c": 2.75}, "birefringence_at_long_wavelengths": 0.0, "birefringence_at_589_nm": 0.065, "abbe_number": null, "onset_of_direct_absorption_at_1_per_μm_eV": 1.27, "onset_above_band_gap_eV": 0.08, "onset_of_direct_absorption_at_10_per_μm_eV": 2.58, "direct_absorption_at_589_nm_per_μm": 7.4, "efficiency_of_an_ideal_solar_cell_0.5_μm_thick_by_direct_absorption_percent": 30.9}, "structure": {"cell": {"a": 5.842, "c": 11.123}, "sites": [["Ag", "2a", 0, 0, 0], ["Hg", "4d", 0, 0.5, 0.25], ["Ga", "2b", 0, 0, 0.5], ["S", "8i", 0.2304, 0.2304, 0.3856]], "relaxed_in": "r²SCAN", "starting_structure": "a calculated one, made by putting other elements into a structure from the Materials Project or the Crystallography Open Database and relaxing it with the learned potential PET-OMat"}, "ground_state": {"method": "r²SCAN", "program": "dft", "energy_above_hull_meV_per_atom": 18, "magnetic_order": "none"}, "notes_on_the_results": {"notes": ["Every transition is moved up by 0.65 eV, which makes the least direct gap 1.19 eV, as in HSE06. That is also its band gap.", "The transition across r²SCAN's least direct gap, at Γ, is allowed: its Kane energy 2|p|²/m is 1.9 eV, as a mean over polarisations (0.00 across c and 5.8 along c). Another strong transition lies only 0.14 eV higher, and isn't counted.", "Some polarisation reaches 1 per μm at 1.20 eV, and at 1.33 eV all of them do, a spread of 0.13 eV. By axis, it is first reached at 1.33 eV across c and 1.20 eV along c.", "Up to 8 eV, the mean ε₂, smoothed, has peaks of 5.3 at 3.4 eV, 5.8 at 4.3 eV and 6.6 at 6.5 eV.", "Light of 589 nm lies above the direct gap, so the index there is the real part of a complex one, which we haven't tested and which can change fast with the wavelength. The mean index rises by 0.0260 from 656 to 486 nm, for an Abbe number of 69.0, which doesn't count, since the crystal absorbs at or near those wavelengths.", "Sunlight (AM1.5G) offers 40.5 mA/cm² above the band gap of 1.19 eV, of which a film 500 nm thick on a mirror, with no reflection at its front, absorbs 37.5. With only the radiative loss of a perfect absorber with that gap, a film's efficiency would be 30.9%. That is as uncertain as the absorption near the edge.", "The shift exceeds the gap that it corrects, so the strength of the absorption near the edge is uncertain. If p, d or f levels of Hg form a band edge, spin–orbit coupling mixes them, which can shrink the spread between polarisations."]}, "run_times": {"this_property": ["HSE06 single point with band energies (8 atoms, 75 k-points, bands at 1 k-point): 21 s on 16 vCPUs (AMD EPYC).", "r²SCAN single point with independent-particle optics, 2 runs (8 atoms, 200 k-points): 13 s (1 k-point for the optics, 13 empty bands) and 9.7 min (36 empty bands) on 4 vCPUs.", "Together these used 45 vCPU-minutes."]}}